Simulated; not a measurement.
{"formula": "La2Ru12Si7", "space_group": "P-6", "property": "relaxed structure and formation energy", "method": {"name": "r²SCAN", "program": "dft", "known_error": "On alloys and other crystals with few anions or none in our tests, it missed measured formation enthalpies by 0.05 eV per atom and volumes by 1.5% on average. Its competing phases and elements may have used any of our builds. Put on one zero, their energies agreed within 0.13 meV per atom in nine of ten, but about one magnetic run in fifty ended in another state."}, "notes": ["A learned potential took the relaxation's first steps, and DFT finished it. No distortion of lower symmetry was looked for, except any that an order of spins or orbitals brings, so the crystal may be unstable against one.", "The hull is built from a list of measured and predicted phases of these elements, in the same method. Most of those were relaxed by a learned potential and then loosely by DFT, which in a few left the potential's cell as it was.", "In our tests the cohesive energies of 22 transition metals missed by 0.4 eV per atom on average, and a compound carries its elements' errors in proportion.", "The states at the Fermi level are averaged over about 0.1 eV.", "A label such as La1 counts that element's sites, in the structure's order.", "The formation energy is relative to double hcp La, hcp Ru and diamond Si.", "Our list of phases has no other structure of this formula, so none was compared."], "values": {"formation_energy_eV_per_atom": -0.575, "energy_above_hull_meV_per_atom": 63, "cohesive_energy_eV_per_atom": 6.1, "band_gap_eV": 0.0, "states_at_fermi_level_per_eV_per_atom": 0.86, "unenhanced_sommerfeld_coefficient_mJ_per_K2_per_mol_of_atoms": 2.04, "density_g_per_cm3": 8.8, "volume_Å3_per_atom": 15.16, "magnetic_order": "none", "dimensions_of_bonding": 3, "is_polar": false, "nearest_neighbours_Å": {"Ru–Si": 2.27, "La–Si": 3.14}, "neighbours": {"La1": "6 Si at 3.19 Å, 12 Ru (6 at 3.21, 3 at 3.28 and 3 at 3.43 Å) and 2 La at 3.97 Å [3 more Si at 3.93 Å]", "La2": "6 Si at 3.14 Å, 9 Ru (6 at 3.16 and 3 at 3.32 Å) and 2 La at 3.97 Å [3 more Ru at 3.84 Å]", "Ru1": "4 Si (1 at 2.41, 2 at 2.45 and 1 at 2.47 Å), 5 Ru (1 at 2.58, 2 at 2.88 and 2 at 3.10 Å) and 3 La (2 at 3.16 and 1 at 3.43 Å)", "Ru2": "4 Si (1 at 2.27, 1 at 2.33 and 2 at 2.44 Å), 7 Ru (1 at 2.58, 4 at 2.83 and 2 at 2.88 Å) and 1 La at 3.28 Å", "Ru3": "4 Si (2 at 2.43, 1 at 2.46 and 1 at 2.57 Å), 5 Ru (1 at 2.76, 2 at 2.83 and 2 at 2.88 Å) and 3 La (2 at 3.21 and 1 at 3.32 Å)", "Ru4": "5 Si (1 at 2.42, 2 at 2.62 and 2 at 2.71 Å) and 9 Ru at 2.76 to 3.10 Å", "Si1": "9 Ru (3 at 2.27 and 6 at 2.62 Å)", "Si2": "7 Ru at 2.33 to 2.71 Å and 2 La at 3.14 Å", "Si3": "7 Ru at 2.42 to 2.57 Å and 2 La at 3.19 Å"}, "shortest_distances_of_other_pairs_Å": {"Si–Si": 3.43}, "lowest_mixture_of_other_formulas": [{"formula": "LaRu2Si2", "space_group": "I4/mmm", "share_of_atoms": 0.476, "formation_energy_eV_per_atom": -0.944, "structure_is_from": "the Materials Project"}, {"formula": "RuSi", "space_group": "P2_13", "share_of_atoms": 0.286, "formation_energy_eV_per_atom": -0.66, "structure_is_from": "the Materials Project"}, {"formula": "Ru", "share_of_atoms": 0.238}], "energy_above_that_mixture_meV_per_atom": 63}, "structure": {"cell": {"a": 9.621, "c": 3.971}, "sites": [["La", "1a", 0, 0, 0], ["La", "1d", "1/3", "2/3", 0.5], ["Ru", "3j", 0.098, 0.3953, 0], ["Ru", "3j", 0.3941, 0.2052, 0], ["Ru", "3k", 0.0479, 0.7649, 0.5], ["Ru", "3k", 0.5614, 0.1277, 0.5], ["Si", "1e", "2/3", "1/3", 0], ["Si", "3j", 0.0632, 0.6271, 0], ["Si", "3k", 0.2778, 0.0398, 0.5]], "relaxed_in": "r²SCAN", "before_relaxation": {"source": "a calculated one from the Alexandria database", "space_group": "P-6", "cell": {"a": 9.696, "c": 3.974}, "sites": [["La", "1a", 0, 0, 0], ["La", "1d", "1/3", "2/3", 0.5], ["Ru", "3j", 0.0982, 0.3933, 0], ["Ru", "3j", 0.3933, 0.2073, 0], ["Ru", "3k", 0.0476, 0.7645, 0.5], ["Ru", "3k", 0.559, 0.1265, 0.5], ["Si", "1e", "2/3", "1/3", 0], ["Si", "3j", 0.0655, 0.6251, 0], ["Si", "3k", 0.2751, 0.0402, 0.5]]}}, "notes_on_the_results": {"notes": ["No lower state came from starting with parallel or opposed spins."]}, "run_times": {"relaxation_and_ground_state": ["The learned potential PET-MAD, first guess at the structure, which DFT may not use (21 atoms): 10 s on 4 vCPUs (Intel Xeon).", "r²SCAN single point, 2 runs (21 atoms): 13 s (160 k-points, light settings) and 87 s (54 k-points, spin-polarised) on 4 vCPUs.", "r²SCAN single point, 20 runs: from 8 s (21 atoms, 325 k-points) to 1.7 min (42 atoms, 80 k-points, spin-polarised, light settings) on 16 vCPUs, summing to 9.9 min.", "r²SCAN relaxation (21 atoms, 160 k-points, 6 steps): 22 s on 16 vCPUs (Intel Xeon).", "r²SCAN single point with band energies (21 atoms, 160 k-points, bands at 113 k-points): 17 s on 16 vCPUs (AMD EPYC).", "Together these used 2.9 vCPU-hours."]}}